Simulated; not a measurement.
{"formula": "NaTlAgCl3", "space_group": "P2_1/m", "property": "Bader charges", "method": {"name": "r²SCAN+rVV10, with Bader's analysis of the density", "program": "our DFT code", "known_error": "In our tests on over 100 crystals, our DFT code's and VASP's mean charges of an element differed by 0.01 e in the median, and by about 0.3 e at most, in perchlorates, where our DFT code's match a calculation with all the electrons."}, "notes": ["Sites are numbered by element in the order of the structure's list, and are given only where an element's atoms differ by 0.05 e or more.", "A Bader charge is not an oxidation state: in a salt it's usually smaller, and in an alloy it also counts how the atoms share the space.", "Our own script averages the atoms' charges, and gives any maximum of the density on a bond between two like atoms of a non-metal or metalloid to those atoms.", "The values leave out spin–orbit coupling.", "The remaining notes are on the crystal's structure and ground state.", "r²SCAN+rVV10 puts Cu's and Ag's filled d levels too high, so such a compound's gap is typically 1 to 2 eV too narrow, and can close."], "values": {"mean_charges_e": {"Na": 0.88, "Tl": 0.74, "Ag": 0.51, "Cl": -0.71}, "charges_of_unlike_sites_e": {"Cl1": -0.79, "Cl2": -0.61, "Cl3": -0.72}, "mean_basin_volumes_Å3": {"Na": 9.1, "Tl": 30.1, "Ag": 19.5, "Cl": 30.9}}, "structure": {"cell": {"a": 8.182, "b": 4.175, "c": 9.247, "beta": 103.58}, "sites": [["Na", "2e", 0.1609, 0.25, 0.1369], ["Tl", "2e", 0.7058, 0.25, 0.2333], ["Ag", "2e", 0.5808, 0.25, 0.5994], ["Cl", "2e", 0.0528, 0.25, 0.8358], ["Cl", "2e", 0.2541, 0.25, 0.4599], ["Cl", "2e", 0.6112, 0.25, 0.8792]], "relaxed_in": "r²SCAN+rVV10", "starting_structure": "a calculated one from the Alexandria database"}, "ground_state": {"method": "r²SCAN+rVV10", "program": "our DFT code", "energy_above_hull_meV_per_atom": 50, "magnetic_order": "none"}, "run_times": {"this_property": ["Our DFT code, r²SCAN+rVV10 single point with Bader charges (12 atoms, 140 k-points): 17 s on 16 vCPUs (Intel Xeon)."]}}